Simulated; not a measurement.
{"material": "amorphous SiO₂/largely crystalline HfO₂ with an oxide layer of 75% Nb and 25% Th", "family": "dipole layers between amorphous silica and largely crystalline hafnia", "design": {"dopant": "Nb", "codopant": "Th", "share": 25}, "added_cations_1e14_per_cm2": {"Nb": 5.44, "Th": 1.81}, "method": "Learned potentials made this structure. NEP89 quenched the two films, and PET-MAD relaxed them, and then, with every mass set to 25 u, melted the middle of the stack at 5000 K, held it at 3200 K for 4.5 ps, cooled it to 1400 K in 9 ps and then to 100 K, and relaxed it. r²SCAN at 500 eV (PAW, Γ point, dipole correction) then relaxed it for up to 12 steps, towards 0.12 eV/Å. Atoms tagged 0 stayed where the potentials put them, and those tagged 2 moved as one body. The undoped stacks' and crystalline oxides' values were calculated beforehand in the DFT code, with the same PAW files. A threshold shift is the vacuum step of a blank, which is the same stack with a layer of HfO₂, less this stack's.", "check_against_measurements": "This method missed its check: for six elements, differences between mean shifts were 0.32 V off, where 0.25 was allowed and predicting no change gives 0.44. That supports a large change's direction, and not its size. The other quantities are unchecked. No measured shift was compared for Nb. No measured shift was compared for Th.", "limits": "There is no silicon channel, gate metal or fixed charge, and the layer was put at the interface by hand. The potentials have no explicit long-range electrostatics. PET-MAD's energies favour large dipoles more than r²SCAN's do, so it probably exaggerates differences between layers. The slab's free faces can set its gap. The melt's height is fixed by an assumed volume for each oxide, which the added thickness mostly repeats.", "note": "This is one small glass. Its step scatters from glass to glass by 0.6 to 1.2 V, depending on the layer, so only the mean of many is a prediction. A state's shares are as the DFT code divides it among the atoms, and another division would give other shares.", "zero_of_the_shifts": "The blank only adds HfO₂ to HfO₂, which should shift nothing, yet its vacuum step lies 0.26 ± 0.05 V from that of the stack with no layer, for an unknown cause. So the zero of these shifts is unsure by about that much, and those from the blank were mostly more negative than the measured ones. This layer's mean shift is negative from the blank and positive from the stack with no layer, so the calculation doesn't show which way it moves a threshold.", "threshold_shift_of_all_cells_V": {"mean": -0.131, "standard_error": 0.058, "cells": 126, "mean_from_the_stack_with_no_layer": 0.15}, "r2SCAN": {"vacuum_step_hafnia_less_silica_eV": -1.687, "slab_gap_eV": 3.48, "highest_filled_state_shares": {"O": 0.94, "Si": 0.0, "Hf": 0.04, "Th": 0.0, "Nb": 0.02}, "lowest_empty_state_shares": {"O": 0.32, "Si": 0.01, "Hf": 0.03, "Th": 0.02, "Nb": 0.61}, "threshold_shift_V": 0.304, "largest_force_left_eV_per_angstrom": 0.246, "dopants": {"Nb": {"effective_coordination_number": 4.98, "oxygen_bond_angstrom": 1.935, "share_of_its_oxygens_on_Si": 0.25, "share_of_its_oxygens_on_Hf": 0.57}, "Th": {"effective_coordination_number": 5.91, "oxygen_bond_angstrom": 2.361, "share_of_its_oxygens_on_Si": 0.38, "share_of_its_oxygens_on_Hf": 0.46}}, "Si_O_Si_bridges": 43, "oxygens_on_one_Si": 10, "O_O_bonds": 0}, "structure_from_the_learned_potentials": {"cell_angstrom": [10.5, 10.5, 30.0], "elements": "O O O O O O O O Si O Si O O O Si O Si O O Si O Si O O Si Si Si O O O Si O O O Si O Si O O O Si O O O O O O O O Si Si Si Si O Si O O O O Si O O Si O Si O Si O O O Si Si Hf O O Hf Hf O O O O Hf O O O O O Hf O Hf O O O O Hf O O Hf O Hf O Hf O O O O O O Hf O O O O Hf Hf Hf O Hf O O Hf O O O Hf O Hf O O O Hf Hf O O Hf O Hf O O O Hf O Hf O Th Nb O O O Nb Nb O O O Nb Nb O O O O Th O O O O O O O Nb O O", "tags": "001010101101101100101000000111100101010101101000101000101111001110101011212122221212212111121121211212122211222212112122112122122122112111121211111111111111111111111111111", "positions_angstrom": [[5.346, 7.885, 5.696], [6.791, 5.822, 6.096], [6.403, 10.222, 10.534], [0.037, 2.566, 6.911], [9.389, 0.531, 20.374], [3.437, 4.273, 8.33], [8.512, 4.885, 12.309], [1.665, 0.792, 5.943], [3.604, 8.811, 11.458], [6.873, 2.134, 10.197], [1.586, 2.216, 6.706], [7.278, 5.154, 10.084], [9.635, 10.325, 13.076], [2.336, 8.826, 7.442], [7.466, 0.692, 9.763], [1.812, 3.271, 10.254], [7.77, 0.373, 6.544], [4.191, 5.452, 6.072], [5.857, 3.914, 11.754], [1.474, 7.513, 7.918], [2.152, 0.328, 17.008], [8.383, 5.905, 6.366], [7.542, 0.557, 8.14], [5.347, 9.317, 7.892], [9.937, 8.491, 6.155], [5.214, 8.133, 9.006], [2.143, 9.734, 6.081], [0.381, 3.898, 12.286], [5.051, 8.613, 12.245], [3.919, 8.5, 9.9], [10.063, 0.008, 11.522], [5.153, 6.782, 8.091], [8.458, 3.424, 8.231], [2.499, 2.467, 12.712], [2.932, 2.97, 9.145], [3.199, 10.343, 11.746], [5.375, 6.476, 6.494], [7.566, 8.624, 12.471], [8.534, 5.994, 7.991], [2.392, 7.841, 11.9], [9.028, 3.075, 6.733], [1.098, 7.925, 17.066], [9.85, 4.768, 10.012], [8.937, 9.77, 6.245], [0.118, 6.53, 11.754], [9.098, 7.178, 5.619], [3.725, 9.862, 5.64], [1.899, 6.135, 7.138], [0.252, 9.118, 11.035], [8.52, 4.809, 9.101], [6.472, 8.82, 11.341], [2.922, 4.879, 6.9], [5.168, 9.394, 6.263], [10.449, 7.977, 7.61], [9.258, 0.055, 14.622], [0.84, 8.941, 5.376], [6.413, 7.818, 10.06], [0.536, 1.297, 11.451], [8.886, 0.352, 10.458], [1.28, 2.708, 11.674], [6.382, 10.398, 5.83], [2.355, 1.893, 8.092], [1.007, 7.681, 11.032], [4.275, 2.495, 9.94], [5.508, 2.528, 11.002], [8.192, 1.866, 6.036], [8.267, 2.278, 16.105], [2.261, 3.598, 6.108], [1.454, 7.261, 9.523], [8.988, 4.465, 5.881], [9.969, 5.042, 11.61], [6.988, 5.068, 11.697], [3.995, 2.411, 24.198], [7.169, 4.894, 18.629], [2.706, 4.164, 24.568], [2.868, 6.991, 17.16], [1.329, 4.163, 23.099], [0.207, 9.414, 22.802], [7.987, 5.906, 22.608], [7.981, 9.408, 22.607], [4.454, 2.027, 19.926], [3.992, 9.411, 24.199], [4.59, 3.134, 17.498], [5.46, 5.912, 22.801], [5.146, 7.661, 24.62], [6.757, 4.227, 20.972], [2.733, 9.412, 22.616], [5.42, 7.885, 19.369], [2.076, 2.742, 18.793], [0.338, 4.283, 19.009], [3.16, 5.269, 16.286], [7.951, 7.66, 24.56], [9.829, 2.555, 19.037], [7.242, 7.206, 18.261], [1.328, 7.664, 23.1], [9.6, 5.914, 18.595], [2.7, 0.662, 24.57], [2.812, 9.242, 20.489], [1.555, 7.542, 20.896], [3.997, 5.911, 24.196], [9.362, 7.618, 20.571], [6.58, 4.163, 23.093], [6.952, 0.625, 21.002], [10.392, 7.664, 24.624], [5.148, 4.162, 24.621], [2.703, 7.664, 24.572], [5.217, 0.44, 17.354], [3.987, 4.183, 20.753], [9.24, 9.411, 24.191], [2.737, 5.915, 22.615], [0.21, 2.414, 22.802], [5.456, 9.414, 22.803], [1.771, 5.977, 18.851], [9.242, 2.413, 24.192], [5.821, 0.709, 19.263], [0.32, 7.635, 19.08], [5.143, 0.663, 24.623], [2.638, 3.501, 16.764], [7.95, 0.664, 24.556], [10.39, 0.662, 24.62], [3.062, 5.978, 20.518], [0.739, 3.916, 17.073], [7.953, 4.165, 24.569], [10.407, 10.033, 15.679], [6.573, 0.663, 23.091], [7.984, 2.42, 22.608], [8.288, 9.365, 20.489], [0.212, 5.914, 22.807], [10.394, 4.161, 24.622], [2.043, 0.776, 20.912], [1.327, 0.663, 23.098], [9.242, 5.91, 24.194], [1.184, 9.477, 19.31], [1.511, 4.133, 20.889], [6.576, 7.663, 23.09], [6.808, 7.628, 20.906], [5.469, 3.947, 19.308], [4.138, 7.576, 20.993], [9.326, 4.314, 20.637], [2.735, 2.409, 22.616], [8.129, 5.884, 20.314], [5.457, 2.414, 22.803], [8.368, 2.436, 20.496], [8.565, 3.844, 16.478], [6.611, 7.659, 14.257], [2.762, 2.536, 20.544], [6.386, 6.209, 12.668], [5.103, 1.59, 12.262], [2.184, 10.392, 14.152], [7.764, 8.859, 17.048], [5.035, 1.679, 16.041], [8.501, 7.314, 16.085], [6.487, 5.728, 15.798], [4.672, 5.912, 19.023], [1.842, 9.551, 15.768], [3.564, 0.993, 13.232], [6.928, 9.503, 18.884], [6.699, 2.368, 15.627], [9.074, 1.673, 14.811], [3.354, 2.351, 15.271], [0.058, 0.623, 18.249], [7.96, 9.661, 15.109], [3.509, 8.214, 18.608], [3.235, 8.261, 15.655], [4.837, 0.427, 14.591], [4.667, 9.83, 20.088], [6.087, 8.509, 16.417], [9.333, 9.06, 18.404], [7.834, 5.609, 16.972], [8.493, 1.063, 17.192], [6.936, 2.403, 19.09]]}, "structure_after_r2SCAN": {"cell_angstrom": [10.5, 10.5, 30.0], "elements": "O O O O O O O O Si O Si O O O Si O Si O O Si O Si O O Si Si Si O O O Si O O O Si O Si O O O Si O O O O O O O O Si Si Si Si O Si O O O O Si O O Si O Si O Si O O O Si Si Hf O O Hf Hf O O O O Hf O O O O O Hf O Hf O O O O Hf O O Hf O Hf O Hf O O O O O O Hf O O O O Hf Hf Hf O Hf O O Hf O O O Hf O Hf O O O Hf Hf O O Hf O Hf O O O Hf O Hf O Th Nb O O O Nb Nb O O O Nb Nb O O O O Th O O O O O O O Nb O O", "tags": "001010101101101100101000000111100101010101101000101000101111001110101011212122221212212111121121211212122211222212112122112122122122112111121211111111111111111111111111111", "positions_angstrom": [[5.346, 7.885, 5.696], [6.791, 5.822, 6.096], [6.294, 10.303, 10.465], [0.037, 2.566, 6.911], [9.972, 0.369, 20.012], [3.437, 4.273, 8.33], [8.491, 4.925, 12.306], [1.665, 0.792, 5.943], [3.495, 8.907, 11.312], [6.92, 2.189, 10.174], [1.586, 2.216, 6.706], [7.281, 5.191, 10.075], [9.897, 9.965, 12.882], [2.336, 8.826, 7.442], [7.435, 0.716, 9.744], [1.828, 3.265, 10.268], [7.77, 0.373, 6.544], [4.191, 5.452, 6.072], [5.849, 3.972, 11.732], [1.474, 7.513, 7.918], [2.692, 0.016, 16.647], [8.383, 5.905, 6.366], [7.542, 0.557, 8.14], [5.347, 9.317, 7.892], [9.937, 8.491, 6.155], [5.214, 8.133, 9.006], [2.143, 9.734, 6.081], [0.363, 3.875, 12.273], [4.907, 8.702, 12.144], [3.861, 8.46, 9.813], [10.106, -0.077, 11.35], [5.153, 6.782, 8.091], [8.458, 3.424, 8.231], [2.439, 2.321, 12.693], [2.932, 2.97, 9.145], [3.195, 10.477, 11.466], [5.375, 6.476, 6.494], [7.36, 8.831, 12.552], [8.534, 5.994, 7.991], [2.313, 7.94, 11.832], [9.028, 3.075, 6.733], [1.738, 7.634, 16.703], [9.844, 4.749, 10.016], [8.937, 9.77, 6.245], [0.099, 6.542, 11.727], [9.098, 7.178, 5.619], [3.725, 9.862, 5.64], [1.899, 6.135, 7.138], [0.268, 9.099, 10.695], [8.52, 4.809, 9.101], [6.374, 8.938, 11.324], [2.922, 4.879, 6.9], [5.168, 9.394, 6.263], [10.449, 7.977, 7.61], [9.673, -0.219, 14.433], [0.84, 8.941, 5.376], [6.401, 7.883, 10.084], [0.463, 1.29, 11.339], [8.812, 0.276, 10.458], [1.243, 2.666, 11.649], [6.382, 10.398, 5.83], [2.355, 1.893, 8.092], [0.974, 7.659, 10.938], [4.298, 2.514, 9.922], [5.546, 2.594, 10.95], [8.192, 1.866, 6.036], [8.775, 2.075, 15.772], [2.261, 3.598, 6.108], [1.472, 7.141, 9.49], [8.988, 4.465, 5.881], [9.954, 5.041, 11.611], [6.973, 5.145, 11.689], [4.591, 2.235, 23.818], [7.746, 4.676, 18.24], [3.302, 3.988, 24.188], [3.54, 6.697, 16.886], [1.925, 3.987, 22.718], [0.803, 9.238, 22.421], [8.583, 5.73, 22.227], [8.577, 9.232, 22.227], [5.042, 1.854, 19.536], [4.587, 9.235, 23.818], [5.1, 2.924, 17.094], [6.056, 5.736, 22.42], [5.741, 7.485, 24.239], [7.325, 4.036, 20.575], [3.329, 9.236, 22.235], [6.028, 7.747, 18.934], [2.624, 2.514, 18.416], [0.901, 4.102, 18.68], [3.734, 5.06, 15.834], [8.547, 7.484, 24.179], [10.377, 2.405, 18.694], [7.905, 6.967, 18.061], [1.924, 7.488, 22.72], [10.211, 5.732, 18.275], [3.296, 0.486, 24.19], [3.41, 9.065, 20.094], [2.155, 7.348, 20.518], [4.593, 5.735, 23.816], [9.967, 7.447, 20.227], [7.176, 3.987, 22.713], [7.534, 0.478, 20.635], [10.988, 7.488, 24.243], [5.743, 3.986, 24.24], [3.299, 7.488, 24.191], [5.753, 0.228, 17.018], [4.579, 4.021, 20.327], [9.836, 9.235, 23.811], [3.333, 5.739, 22.234], [0.805, 2.238, 22.422], [6.052, 9.238, 22.423], [2.377, 5.769, 18.484], [9.838, 2.237, 23.811], [6.428, 0.532, 18.903], [0.911, 7.432, 18.744], [5.739, 0.487, 24.242], [3.158, 3.325, 16.378], [8.546, 0.488, 24.176], [10.986, 0.486, 24.24], [3.67, 5.817, 20.151], [1.278, 3.729, 16.73], [8.549, 3.989, 24.188], [10.878, 9.728, 15.419], [7.169, 0.487, 22.71], [8.58, 2.244, 22.228], [8.894, 9.192, 20.153], [0.808, 5.738, 22.427], [10.99, 3.985, 24.242], [2.63, 0.599, 20.525], [1.922, 0.487, 22.718], [9.837, 5.734, 23.814], [1.746, 9.282, 18.948], [2.105, 3.941, 20.521], [7.172, 7.487, 22.71], [7.384, 7.466, 20.532], [6.037, 3.765, 18.871], [4.753, 7.394, 20.585], [9.896, 4.159, 20.282], [3.331, 2.233, 22.236], [8.694, 5.742, 19.92], [6.053, 2.238, 22.422], [8.912, 2.312, 20.122], [9.041, 3.655, 16.049], [6.186, 7.834, 14.203], [3.351, 2.357, 20.16], [6.34, 6.31, 12.604], [5.202, 1.615, 12.206], [2.57, 10.027, 13.865], [8.407, 8.575, 16.788], [5.519, 1.396, 15.674], [9.236, 7.098, 15.958], [6.971, 5.709, 15.552], [5.18, 5.765, 18.505], [2.332, 9.193, 15.501], [3.681, 0.943, 13.085], [7.56, 9.348, 18.573], [7.204, 2.049, 15.28], [9.589, 1.415, 14.507], [3.768, 2.098, 14.907], [0.632, 0.481, 17.931], [8.342, 9.488, 15.014], [4.05, 8.071, 18.258], [3.91, 7.973, 15.294], [5.154, 0.112, 14.32], [5.26, 9.661, 19.705], [6.556, 8.245, 16.475], [9.924, 8.883, 18.075], [8.38, 5.428, 16.588], [9.082, 0.936, 16.906], [7.497, 2.236, 18.689]]}, "run_times": ["melt and quench of 2 cells with the learned potential PET-MAD, 64 runs (171 atoms): 2,318 to 5,538 s each on 4 vCPUs (AMD EPYC, Intel Xeon).", "r²SCAN relaxation, 128 runs (171 atoms): 137 to 704 s each on 16 vCPUs (AMD EPYC, Intel Xeon).", "HSE06 single point, 4 runs (171 atoms): 494 to 1,164 s each on 16 vCPUs (AMD EPYC, Intel Xeon)."]}